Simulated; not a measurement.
{"material": "ZrO2 with Al on 12.5% of the cation sites, Ti on 6.25% of the cation sites and compensating vacancies on 3.12% of the O sites, stress-free", "series": ["Fluorite oxides with 4 Al on cation sites, 2 Ti on cation sites and 2 anion vacancies, in a cell of 32 formula units, stress-free: the host changes", "ZrO2 with 4 Al on cation sites, 2 X on cation sites and 2 anion vacancies, in a cell of 32 formula units, stress-free: the element X changes", "ZrO2 with 2n Al on cation sites, n Ti on cation sites and n anion vacancies, in a cell of 32 formula units, stress-free: the number n changes", "ZrO2 with 4 X on cation sites, 2 Ti on cation sites and 2 anion vacancies, in a cell of 32 formula units, stress-free: the element X changes"], "method": "Plane-wave PAW DFT in our DFT code, with static nuclei, in a neutral periodic cell of 32 formula units, Zr26Al4Ti2O62. Structures were searched with the learned potential PET-MAD, which also proposed the steps, and relaxed on r²SCAN+rVV10's forces at the k-point (¼, ¼, ¼). Values in r²SCAN, PBEsol and LDA are each relaxed again in that functional, on its own lattice, and HSE06's are single points on the r²SCAN+rVV10 structures. Energies, gaps and charges are taken on four k-points that include Γ, after a search for lower electronic states, which also tries spin in the main method, and in the others if the gap is narrow. A gap is between the last filled and the first empty level there, a defect's included. The smooth cutoff is centred at 570 eV, or 510 eV in HSE06. The cell's edges are free and its angles held. The polar phase's long axis is a, its polar and spacer layers alternate along b, and its polar axis is c. Space groups are those of the pure oxides. The starting state was tested for a plateau by relaxing its atoms further, towards 0.001 eV/Å, and then its cell if they moved, and any fall of over 0.5 meV per formula unit was kept. The reversed states and any minimum on a route weren't tested so. The cations are in one fixed quasi-random arrangement. Coordinations are Hoppe's effective ones, with their weighted bond lengths. The dopants' and vacancies' sites aren't searched again in the reversed state, so it can differ in energy. Uniform reversal is a climbing elastic band on which the rows of anions along c are held in step, as is the ions' net shift along a and b. The atoms are otherwise free. A barrier is its top over the starting state. That top wasn't tested for a second unstable direction, so a lower way may lie beside it. The polarisation is half the charge that a reversal moves along c, by Berry phases. Those phases, and the images' and the reversed state's energies, are at (¼, ¼, ¼). The steepest slope is the field along c at which the band's own path would run downhill throughout. Nothing is relaxed in a field, so it only estimates the intrinsic coercive field. Real films switch by nuclei and moving walls, at lower fields. The free path holds no atoms, and its barrier depends on the cell's size. It was searched with PET-MAD, on which its way between the saddles rests. The other methods have only the saddle that is highest in the main one.", "known_errors": ["The checks against measurements give mean differences, for r²SCAN+rVV10 unless another method is named. Our marks were set beforehand. A value's is in brackets, and changes between compositions or stresses have to be within 50% of their size, with 80% going the right way.", "The polarisation by the tetragonal route, against spontaneous ones inferred from Y-doped HfO2 films: 12% off on 3 values (mark 20%). This met our marks.", "That polarisation, against √3 times the remanent one of (111) HfO2 films with Ce, Y or Zr: 2.1 times as large on 5 values (mark 20%); the changes are 46% off; 2 of 2 go the right way. This missed our marks. A remanent value counts only the part of a film that is polar and switches.", "The steepest slope of a uniform reversal's energy against its polarisation, on the route where it's least, against the coercive fields along c of (111) HfO2 films with Ce, Y or Zr: 7.7 times as large on 5 values (mark 50%). This missed our marks. Films switch by nuclei and moving walls.", "Barriers have no measured values. Other dopants weren't checked, nor the effects of vacancies or strain.", "VASP's r²SCAN+rVV10 differs by 4% on 22 barriers (of 74 meV per formula unit on average).", "In undoped crystals, on 24 barriers (of 106 meV per formula unit on average), the differences from the RPA are 5% for r²SCAN+rVV10, 7% for r²SCAN, 5% for PBEsol, 9% for LDA and 12% for HSE06.", "The free path is searched twice, the second time harder, and the lower sound one is kept. ", "Our DFT code warns that the Berry phases' mesh is coarse, but 2×2×4 k-points changed 15 polarisations by 0.3% at most.", "Another quasi-random arrangement of the dopants changed 48 uniform barriers by 11% on average, and 37 meV per formula unit at most."], "starting_state": {"r²SCAN+rVV10": {"a_b_c_A": [5.255, 4.993, 5.072], "volume_per_cation_site_A3": 33.27, "by_element": {"Al": {"coordination": 4.8, "bond_A": 1.867, "bader_charge_e": 2.59}, "Zr": {"coordination": 6.3, "bond_A": 2.125, "bader_charge_e": 2.68}, "Ti": {"coordination": 4.8, "bond_A": 1.936, "bader_charge_e": 2.34}, "O": {"coordination": 3.0, "bond_A": 2.069, "bader_charge_e": -1.37}}, "mean_anion_shifts_from_fluorite_A": {"tetragonal_along_a": 0.376, "polar_along_c": 0.197, "antipolar_along_c": 0.308}}, "gap_eV": {"r²SCAN+rVV10": 3.21, "HSE06": 4.46}}, "uniform_reversal": {"by the tetragonal structure": {"motion": "The threefold oxygens go back through their fluorite sites, and the same layers end polar.", "no_band_to_a_reversed_state": "In r²SCAN+rVV10 the reversed state relaxed to a structure nearer to the tetragonal phase. It ended 0.34 Å rms from the pure tetragonal phase, with 2 atoms over 0.7 Å from its sites, and 12% of the way to the antipolar phase.", "r²SCAN+rVV10": {"tetragonal_minimum": "a distorted one, in which only 62% of the Hf and Zr that could have eight bonds keep them", "anions'_mean_travel_against_the_cations_A": 0.209, "effective_charge_of_an_anion_over_that_travel_e": -1.87, "images": {"charge_switched_uC_per_cm2": [0.0, 4.8, 9.6, 14.1, 25.1, 32.7, 36.5], "energy_meV_per_formula_unit": [0.0, 4.0, 9.1, 10.4, 2.3, -9.3, -14.1], "largest_force_left_eV_per_A": 0.03}}, "top": {"r²SCAN+rVV10": {"a_b_c_A": [5.237, 5.004, 5.079], "volume_per_cation_site_A3": 33.28, "by_element": {"Al": {"coordination": 4.8, "bond_A": 1.873, "bader_charge_e": 2.59}, "Zr": {"coordination": 6.1, "bond_A": 2.12, "bader_charge_e": 2.68}, "Ti": {"coordination": 4.7, "bond_A": 1.927, "bader_charge_e": 2.34}, "O": {"coordination": 2.9, "bond_A": 2.065, "bader_charge_e": -1.37}}, "mean_anion_shifts_from_fluorite_A": {"tetragonal_along_a": 0.347, "polar_along_c": 0.115, "antipolar_along_c": 0.211}}, "gap_eV": {"r²SCAN+rVV10": 3.34, "HSE06": 4.59}}}, "with the layers changing roles": {"motion": "The spacer layers turn polar as the polar ones turn into spacers. Halfway is the Pbcn structure, or the tetragonal one where the antipolar shift vanishes.", "barrier_meV_per_formula_unit": {"r²SCAN+rVV10": 20.9, "r²SCAN": 21.5, "PBEsol": 18.9, "LDA": 13.1, "HSE06": 23.8}, "polarisation_uC_per_cm2": {"r²SCAN+rVV10": 39.5, "r²SCAN": 37.3, "PBEsol": 40.3, "LDA": 42.3}, "steepest_slope_as_a_field_there_and_back_MV_per_cm": {"r²SCAN+rVV10": [8.5, 7.0], "r²SCAN": [8.3, 7.0], "PBEsol": [7.6, 7.0], "LDA": [6.4, 5.7]}, "reversed_state's_energy_meV_per_formula_unit": {"r²SCAN+rVV10": 1.2, "r²SCAN": 4.0, "PBEsol": 1.1, "LDA": -2.6}, "antipolar_shift_near_halfway_A": {"r²SCAN+rVV10": 0.11, "r²SCAN": 0.11, "PBEsol": 0.1, "LDA": 0.09}, "r²SCAN+rVV10": {"anions'_mean_travel_against_the_cations_A": 0.432, "effective_charge_of_an_anion_over_that_travel_e": -1.96, "images": {"charge_switched_uC_per_cm2": [0.0, 2.7, 5.7, 9.2, 13.0, 16.9, 20.5, 33.2, 47.7, 53.2, 61.6, 71.4, 79.0], "energy_meV_per_formula_unit": [0.0, 2.4, 7.5, 13.3, 18.2, 20.7, 21.1, 17.8, 20.3, 19.2, 14.6, 8.1, 1.2], "largest_force_left_eV_per_A": 0.06}}, "top": {"r²SCAN+rVV10": {"a_b_c_A": [5.214, 5.02, 5.056], "volume_per_cation_site_A3": 33.08, "by_element": {"Al": {"coordination": 4.9, "bond_A": 1.888, "bader_charge_e": 2.59}, "Zr": {"coordination": 6.1, "bond_A": 2.122, "bader_charge_e": 2.68}, "Ti": {"coordination": 4.6, "bond_A": 1.926, "bader_charge_e": 2.34}, "O": {"coordination": 2.9, "bond_A": 2.069, "bader_charge_e": -1.37}}, "mean_anion_shifts_from_fluorite_A": {"tetragonal_along_a": 0.324, "polar_along_c": 0.076, "antipolar_along_c": 0.152}}, "gap_eV": {"r²SCAN+rVV10": 3.44, "HSE06": 4.7}}}, "across the cation planes": {"motion": "The threefold oxygens go on through a plane of cations, by the Pbcm structure. That moves charge the opposite way to the other two routes.", "no_band_to_a_reversed_state": "In r²SCAN+rVV10 the reversed state relaxed to a structure nearer to the tetragonal phase. It ended 0.37 Å rms from the pure tetragonal phase, with 2 atoms over 0.7 Å from its sites, and 20% of the way to the polar phase."}}, "lowest_free_path_found": {"search": "PET-MAD relaxed 6 paths, towards 1 reversed state. The one that was kept, by its r²SCAN+rVV10 top, began as the route with the layers changing roles, taken as a moving front. It has 3 high summits in PET-MAD, of which r²SCAN+rVV10 refined 2.", "barrier_meV_per_formula_unit": {"r²SCAN+rVV10": 6.1, "r²SCAN": 8.5, "PBEsol": 4.9, "LDA": 1.6, "HSE06": 10.4}, "PET-MAD": {"deepest_well_on_the_way_under_both_polar_states_meV_per_formula_unit": 6}, "r²SCAN+rVV10": {"barrier_eV_per_cell": 0.2, "barrier_over_the_lowest_uniform_one": 0.29, "rows_of_oxygen_at_the_top": {"under a fifth of the way": 0, "on their way": 4, "over four fifths of the way": 12}}, "top": {"r²SCAN+rVV10": {"a_b_c_A": [5.248, 4.991, 5.042], "volume_per_cation_site_A3": 33.02, "by_element": {"Al": {"coordination": 5.3, "bond_A": 1.911, "bader_charge_e": 2.59}, "Zr": {"coordination": 6.4, "bond_A": 2.127, "bader_charge_e": 2.68}, "Ti": {"coordination": 5.4, "bond_A": 1.956, "bader_charge_e": 2.36}, "O": {"coordination": 3.1, "bond_A": 2.08, "bader_charge_e": -1.37}}, "mean_anion_shifts_from_fluorite_A": {"tetragonal_along_a": 0.373, "polar_along_c": -0.201, "antipolar_along_c": 0.282}}, "gap_eV": {"r²SCAN+rVV10": 3.41, "HSE06": 4.68}}}, "changes": {"from": "ZrO2, stress-free", "the barrier to uniform reversal with the layers changing roles, in meV per formula unit": "Not compared, as the two cases' bands pass by different structures halfway.", "the barrier on the lowest free path found, in meV per formula unit": {"r²SCAN+rVV10": -36.1, "r²SCAN": -32.3, "PBEsol": -36.7, "LDA": -36.7, "HSE06": -30.5, "methods_agree_on_the_sign": "yes", "note": "The two paths lead to different reversed states, by different routes, which the methods can rank differently. The two paths differ in kind, as only one has its rows in step at its top."}}, "r²SCAN+rVV10_structure_at_the_top_with_the_layers_changing_roles": {"cell_A": [[10.429, 0.0, 0.0], [0.0, 10.039, 0.0], [0.0, 0.0, 10.112]], "fractional_positions": {"Al": "0.0212 0.9901 0.0034; 0.4981 0.4834 0.5642; 0.4603 0.7565 0.7504; 0.7670 0.5098 0.2152", "Zr": "0.0114 0.9935 0.4993; 0.9948 0.2300 0.2376; 0.9966 0.2394 0.7598; 0.0092 0.4893 0.0089; 0.9938 0.4893 0.5026; 0.9968 0.7465 0.2481; 0.9910 0.7537 0.7661; 0.2499 0.0130 0.2643; 0.2388 0.9989 0.7659; 0.2696 0.2683 0.0361; 0.2583 0.2485 0.5145; 0.2331 0.5050 0.7541; 0.2560 0.7483 0.0068; 0.2570 0.7359 0.5028; 0.4965 0.0110 0.0109; 0.5081 0.9971 0.5165; 0.4826 0.2423 0.7669; 0.5115 0.5320 0.9814; 0.4849 0.7570 0.2510; 0.7373 0.9981 0.2483; 0.7415 0.9921 0.7631; 0.7574 0.2472 0.0015; 0.7708 0.2236 0.5074; 0.7447 0.5039 0.7465; 0.7546 0.7571 0.0058; 0.7592 0.7367 0.5057", "Ti": "0.2355 0.5060 0.2654; 0.5035 0.2743 0.2804", "O": "0.1558 0.1273 0.1269; 0.1079 0.1318 0.3769; 0.1484 0.1298 0.6302; 0.0799 0.1044 0.8761; 0.1088 0.3756 0.1476; 0.1783 0.3941 0.4009; 0.0915 0.3807 0.6414; 0.1584 0.3702 0.8949; 0.1553 0.6238 0.1384; 0.0927 0.6220 0.3810; 0.1394 0.6329 0.6328; 0.0988 0.6229 0.8855; 0.0864 0.8870 0.1415; 0.1597 0.8823 0.3980; 0.0829 0.8913 0.6558; 0.1493 0.8740 0.8997; 0.4091 0.1436 0.1494; 0.3588 0.1237 0.3949; 0.3940 0.1084 0.6450; 0.3401 0.1252 0.8981; 0.3544 0.3869 0.1856; 0.4602 0.3691 0.4316; 0.3432 0.3649 0.6580; 0.4130 0.3704 0.9173; 0.4069 0.6422 0.1078; 0.3476 0.6207 0.3546; 0.3980 0.6154 0.6215; 0.3486 0.6270 0.8671; 0.3440 0.8771 0.1485; 0.4040 0.8641 0.4024; 0.3285 0.8504 0.6560; 0.4060 0.8698 0.8927; 0.6554 0.1308 0.1292; 0.6106 0.1399 0.3855; 0.6461 0.1161 0.6329; 0.5943 0.1435 0.8918; 0.6263 0.3840 0.2237; 0.5907 0.3756 0.6673; 0.6659 0.4103 0.9190; 0.6502 0.6224 0.1339; 0.6427 0.5901 0.5740; 0.5897 0.6513 0.8446; 0.5870 0.8871 0.1479; 0.6484 0.8620 0.3914; 0.5770 0.8646 0.6576; 0.6576 0.9041 0.9169; 0.9074 0.1033 0.1082; 0.8605 0.0955 0.3745; 0.8981 0.1161 0.6212; 0.8340 0.1445 0.8559; 0.8573 0.3686 0.1394; 0.9131 0.3384 0.3952; 0.8395 0.3659 0.6330; 0.9073 0.3792 0.8814; 0.8999 0.6138 0.1255; 0.8203 0.5906 0.3671; 0.8930 0.6164 0.6299; 0.8428 0.6349 0.8742; 0.8344 0.8503 0.1613; 0.9139 0.8406 0.4066; 0.8350 0.8575 0.6507; 0.9064 0.8843 0.9053"}}, "run_times": ["tighter r²SCAN+rVV10 relaxations of the phases in our DFT code, 11 runs (94 atoms): 47 to 197 s each on 8 vCPUs (AMD EPYC, Intel Xeon).", "one route's r²SCAN+rVV10 relaxations and elastic bands in our DFT code, with starts and steps from PET-MAD, 3 runs (94 atoms): 385 to 2,068 s each on 8 vCPUs (AMD EPYC, Intel Xeon).", "a search for paths with PET-MAD, and its r²SCAN+rVV10 saddles in our DFT code, 2 runs (94 atoms): 253 to 503 s each on 16 vCPUs (AMD EPYC, Intel Xeon).", "r²SCAN+rVV10 single points in our DFT code, with a search for lower electronic states and Bader charges (94 atoms): 710 s on 16 vCPUs (AMD EPYC).", "the phases, bands and saddle relaxed again in r²SCAN, in our DFT code, with steps from PET-MAD (94 atoms): 2,514 s on 8 vCPUs (Intel Xeon).", "tighter r²SCAN relaxations of the phases in our DFT code (94 atoms): 406 s on 8 vCPUs (Intel Xeon).", "r²SCAN single points in our DFT code, with a search for lower electronic states (94 atoms): 464 s on 8 vCPUs (AMD EPYC).", "the phases, bands and saddle relaxed again in PBEsol, in our DFT code, with steps from PET-MAD (94 atoms): 1,492 s on 8 vCPUs (Intel Xeon).", "tighter PBEsol relaxations of the phases in our DFT code (94 atoms): 158 s on 8 vCPUs (AMD EPYC).", "PBEsol single points in our DFT code, with a search for lower electronic states (94 atoms): 147 s on 8 vCPUs (Intel Xeon).", "the phases, bands and saddle relaxed again in LDA, in our DFT code, with steps from PET-MAD (94 atoms): 1,734 s on 8 vCPUs (Intel Xeon).", "tighter LDA relaxations of the phases in our DFT code (94 atoms): 328 s on 8 vCPUs (AMD EPYC).", "LDA single points in our DFT code, with a search for lower electronic states (94 atoms): 332 s on 8 vCPUs (Intel Xeon).", "HSE06 single points in our DFT code, with a search for lower electronic states (94 atoms): 1,234 s on 16 vCPUs (AMD EPYC).", "r²SCAN+rVV10 single points in our DFT code, with a search for lower electronic states and Berry phases (94 atoms): 560 s on 16 vCPUs (Intel Xeon).", "r²SCAN single points in our DFT code, with a search for lower electronic states and Berry phases (94 atoms): 1,017 s on 8 vCPUs (Intel Xeon).", "PBEsol single points in our DFT code, with a search for lower electronic states and Berry phases (94 atoms): 281 s on 8 vCPUs (Intel Xeon).", "LDA single points in our DFT code, with a search for lower electronic states and Berry phases (94 atoms): 179 s on 8 vCPUs (Intel Xeon).", "r²SCAN+rVV10 single points in our DFT code, with a search for lower electronic states (94 atoms): 284 s on 16 vCPUs (Intel Xeon)."]}